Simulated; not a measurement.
{"formula": "MgHgZn2S4", "space_group": "I-42m", "property": "point defect", "of": {"defect": "La on Hg's site"}, "method": {"name": "DD-RSH-CAM supercell at one k-point, with the atoms held where r²SCAN left them after a search in PBEsol, and corrected for its size", "program": "VASP 6.6.1, with our DFT code for the band gap and the permittivities, and pydefect 0.10.1 for the correction", "known_error": "Seventeen donors' levels were 0.19 eV from measured ones on average, but the six deeper than 0.1 eV were 0.4 off and the worst 1.7."}, "notes": ["Charges from +1 to −1 were calculated, in a supercell of 48 atoms whose images lie 10.4 Å apart. There, at one mean-value k-point, away from Γ, VASP relaxed twelve defect structures with PBEsol, and then, with r²SCAN, the best at each charge that the defect held. A relaxation stops, often at its first step in the second functional, once it is predicted to gain under 4 meV more in the first or 8 meV in the second, and that gain is counted. One that runs out of steps may have up to 50 meV left. The size correction (after Kumagai and Oba) uses a static permittivity of 9.9.", "Where La has a partly filled d or f shell, its levels are less sure, since its structures and spins come from semilocal functionals, and a hybrid too can misplace such a shell.", "This La has its usual valence at a charge of +1, so at −1 the last electrons may be trapped on the host's atoms beside it. Only the nearest neighbours are listed, so longer bonds may be left out.", "The remaining notes are on the crystal's structure and ground state.", "The gap in r²SCAN is typically 20 to 30% too narrow, by our tests."], "caution": "Some of these results are doubtful; see the notes after them.", "values": {"host_band_gap_eV": 3.3, "stable_charges": [1, -1], "further_charges_may_be_stable": true, "transition_levels": [{"charges": "+1/-1", "above_valence_band_eV": 3.2, "below_conduction_band_eV": 0.1}]}, "structure": {"cell": {"a": 5.544, "c": 11.337}, "sites": [["Mg", "2a", 0, 0, 0], ["Hg", "2b", 0, 0, 0.5], ["Zn", "4d", 0, 0.5, 0.25], ["S", "8i", 0.2406, 0.2406, 0.1358]], "relaxed_in": "r²SCAN", "starting_structure": "a calculated one from the Alexandria database"}, "ground_state": {"method": "r²SCAN", "program": "our DFT code", "energy_above_hull_meV_per_atom": 31, "magnetic_order": "none"}, "notes_on_the_results": {"notes": ["VASP then ran DD-RSH-CAM on four of the defect's structures and on the perfect cell, with the atoms held. Those are the states that were stable in r²SCAN or might become so, with any other spin that lay lowest in PBEsol but that neither of the two could hold, and the hybrid hasn't tested any other charge. The valence-band top is the perfect cell's highest level, moved by r²SCAN's step from its k-point to the true top, and the gap of 3.3 eV is DD-RSH-CAM's by our DFT code. These values leave out spin–orbit coupling, which hardly changes the ground state's gap. DD-RSH-CAM's share of exact exchange falls from 100% at short range to 18% at long range, which is the inverse of the crystal's electronic permittivity, and is half way between at 0.4 Å.", "As the Fermi level rises through the gap, the defect's charge goes from +1 to −1. (+1/−1) lies 3.20 eV above the valence-band top and 0.10 eV below the conduction-band bottom. It takes more than one electron at once, but there the charge 0 lies 0.07 eV higher by a hydrogen-like estimate, so near that a negative U isn't shown.", "Counting from the valence-band top, the study from r²SCAN's energies, in HSE06's gap of 2.7 eV, has (+1/−1) at 2.60 eV. That puts (+1/−1) 0.08 eV below HSE06's conduction-band bottom.", "At a charge of +1, it has 4 S at 2.73 Å, where Hg had 4 S at 2.55 Å. At a charge of −1, it has 5 S at 2.73 to 2.90 Å, where Hg had 4 S at 2.55 Å, and lies 0.4 Å off the site, and one S atom has moved 1.3 Å towards the defect's site.", "The level (+1/−1) lies so near the conduction-band bottom that the charge −1 may not be stable."]}, "run_times": {"this_property": ["Our DFT code, r²SCAN DFPT permittivity and Born charges with their ground state (8 atoms, 5×5×5 k-mesh, further k-points of its own for the field's response): 11 s on 16 vCPUs (AMD EPYC).", "Our DFT code, RPA@r²SCAN dielectric matrix at one q-point with its ground state (8 atoms, 4 k-points, 727 empty bands, 150 eV screening cutoff): 13 s on 16 vCPUs (AMD EPYC).", "Our DFT code, DD-RSH-CAM single point (8 atoms, 75 k-points): 35 s on 16 vCPUs (AMD EPYC).", "Our DFT code, r²SCAN single point (8 atoms, 75 k-points): 6 s on 4 vCPUs (AMD EPYC).", "Our DFT code, HSE06 single point (8 atoms, 75 k-points): 24 s on 16 vCPUs (AMD EPYC).", "Our DFT code, r²SCAN single point with band energies (8 atoms, 147 k-points, bands at 4 k-points): 8 s on 4 vCPUs (AMD EPYC).", "Our DFT code, r²SCAN DFPT Γ-point phonons, permittivity and Born charges with their ground state (8 atoms, 5×5×5 k-mesh, further k-points of its own for the field's response): 35 s on 16 vCPUs (AMD EPYC).", "pydefect, finite-size charge corrections, 21 runs: 2 to 3 s each on 4 vCPUs (AMD EPYC), summing to 54 s.", "Its runs, timed or not, include those on the perfect crystal, and the semilocal search for the defect's structures."]}}